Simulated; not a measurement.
{"property": "adsorption energy", "adsorbate": "AlMe2(OiPr)", "adsorbate_name": "isopropoxodimethylaluminium", "adsorbate_formula": "C5H13AlO", "surface": "α-cristobalite SiO₂(101) with 4.9 single silanols per nm²", "series": ["Adsorption of compounds of Al on α-cristobalite SiO₂(101) with 4.9 single silanols per nm², changing the ligands", "Adsorption of the compounds MMe2(OiPr) on α-cristobalite SiO₂(101) with 4.9 single silanols per nm², changing the central atom M", "Adsorption of AlMe2(OiPr) on hydroxylated crystalline oxides, changing the oxide", "Adsorption of AlMe2(OiPr) on hydroxylated SiO₂, changing its form and face", "Adsorption of AlMe2(OiPr) on the metals, nitrides and oxides that meet in selective deposition, changing the surface", "Adsorption of AlMe2(OiPr) on α-cristobalite SiO₂(101), changing how the surface is ended"], "definition": "The energy of the slab with one adsorbate, less those of the relaxed clean slab and the free adsorbate, so that a negative one means binding. It has no zero-point, thermal or spin–orbit term.", "method": "Plane-wave PAW DFT, with a dipole correction and Gaussian smearing of 0.01 eV, extrapolated to none. r²SCAN+rVV10 relaxed the slabs at a cutoff of 570 eV with the Γ point. rev-vdW-DF2, RPBE-D3, HSE06-D3 and ωB97M-V are self-consistent single points on those structures, at 510 eV (570 for ωB97M-V). D3 is the dftd3 library's, with zero damping for RPBE and Becke–Johnson damping for HSE06. The free adsorbate is in a box, at Γ, relaxed from a conformer that the learned potential OrbMol chose. The DFT code's cutoffs are the middle of a smooth edge, and its single points have its search for lower electronic states. The slab's runs have no spin, and that with the adsorbate was tested for a magnetic state.", "slab": "The slab was cut from the bulk crystal, with two sheets of tetrahedra. Its lowest layers are held at the bulk's places, and their cut bonds are capped with H. Its top was annealed with the learned potential PET-MAD-S 1.6, and r²SCAN+rVV10 then chose among several forms. Its cell has 64 O, 32 Si and 16 H, and one adsorbate on one side, which is 0.61 per nm².", "search": "The learned potential PET-MAD with D3 and another learned potential proposed poses from 240 starts and 48 further moves. DFT took a few steps in 10 trials, and went on to relax 4. The search was for the whole molecule, and didn't look for its reactions, whose products may lie much lower. Starts were put in contact, so a barrier may lie between the gas and a structure here.", "known_errors": "Against 14 measured energies of small molecules on hydroxylated silica, r²SCAN+rVV10 failed our check. It missed them by 0.51 eV on average (95% of their mean), mostly binding too strongly, and changes between like cases by 0.30 eV (326%). The other methods' errors in the energies were 83% in rev-vdW-DF2, 78% in RPBE-D3, 101% in HSE06-D3 and 93% in ωB97M-V. All but one of those cases set a powder against the best site of a small patch of glass, which has deep hollows and strained Si. They leave out additions across a Si–O bond, by a rule made after the first results. On quartz, the one crystal, r²SCAN+rVV10's error was 5%. None of those adsorbates had Al. In 76 adsorptions of molecules on silicon and, less often, its oxide and nitride, mostly weak ones, the mean differences from our values corrected to CCSD(T) were 8% (0.05 eV) for r²SCAN+rVV10, 10% for rev-vdW-DF2, 12% for ωB97M-V, 15% for RPBE-D3 and 17% for HSE06-D3. In 70 random cases, two searches that were at least as thorough as this one differed by over 0.05 eV in five (by up to 1.2 eV, or about 50%), and in a sixth only one of them found a minimum with the molecule whole. So a lower structure is missed in a few per cent or more. In 25 cases, 1.3 to 2 times the area moved the energy by 0.02 eV on average (1%), and 0.19 at most. In 27 cases on nine crystalline faces, a slab half as thick again moved it by 0.01 eV on average (1%) and 0.08 at most, but on rutile TiO₂(110) the thickness moved it by up to 0.3 eV (12%).", "notes": ["The energies count from a single molecule, but its vapour can be largely dimers or larger clusters, from which it would bind less strongly."], "adsorption_energy_eV": {"r²SCAN+rVV10": -1.67, "rev-vdW-DF2": -1.46, "RPBE-D3": -1.33, "HSE06-D3": -1.64, "ωB97M-V": -1.61}, "agreement": "The 5 functionals agree on the sign. They span 0.34 eV, or 20% of r²SCAN+rVV10's value.", "log10_of_the_desorption_rate_per_s": {"about": "Only an estimate, which takes the binding energy for the barrier. Its prefactor of 1e16 per second is assumed, and could be off by two or three powers of ten. Each 0.1 eV of error in the energy is about another, and r²SCAN+rVV10 mostly binds too strongly, so the true rate is probably higher, and may lie outside the range. A reaction may come first.", "150 °C": {"r²SCAN+rVV10": -4, "range_over_the_functionals": [-4, 0]}, "300 °C": {"r²SCAN+rVV10": 1, "range_over_the_functionals": [1, 4]}}, "in_r²SCAN+rVV10": {"geometry": {"about": "A bond here is a distance within 0.4 Å of the sum of two covalent radii, or 0.3 Å with H.", "binding": "Its Al is bonded to 1 O of the surface. It accepts 2 hydrogen bonds.", "bonds_to_the_surface": {"adsorbate Al (which had bonds to 2 C and 1 O) to surface O (which had bonds to 1 H and 1 Si)": {"ang": [1.97], "bond_index_ICOBI": [0.37]}}, "hydrogen_bonds_ang": [{"surface O–H···O": 1.63}, {"surface O–H···O": 1.79}], "height_of_its_lowest_C_over_the_outermost_O_ang": 1.19, "its_most_changed_bonds_free_and_adsorbed_ang": {"Al–O": [[1.698, 1.793]], "C–O": [[1.416, 1.449]], "Al–C": [[1.94, 1.955], [1.949, 1.957]]}, "angles_free_and_adsorbed_deg": {"at its bonded Al": [[116.4, 118.4, 125.2], [110.2, 117.4, 122.4]]}, "largest_move_in_the_slab_but_for_H_ang": {"O": 0.45}, "shortest_distance_to_its_periodic_images_ang": 7.45}, "parts_of_the_energy_eV": {"straining_the_slab": 0.44, "straining_the_adsorbate": 0.53, "joining_the_two_in_those_shapes": -2.64}, "rVV10's_term_within_the_whole_eV": -0.35, "bader_charges_e": {"net_on_the_adsorbate's_atoms": 0.09, "at_its_closest_bonds_before_and_after": {"adsorbate Al (which had bonds to 2 C and 1 O)": [2.4, 2.46], "surface O (which had bonds to 1 H and 1 Si)": [-1.45, -1.52]}}, "dipole_of_the_free_adsorbate_debye": 0.88, "shift_of_the_vacuum_level_on_adsorption_eV": -0.13, "other_relaxed_structures": [{"binding": "It has become C5H14AlO2 (with OH from the slab, bonded to the surface's Si). Within the slab 1 Si–O bond opened.", "energy_from_the_same_zero_eV": -1.06}], "structure": {"about": "In Å, from the slab's nearest atom, with z along the outward normal.", "cell_ang": [[12.857, 0.0, 0.0], [-2.052, 12.692, 0.0], [0.0, 0.0, 32.0]], "adsorbate": ["Al 2.47 0.99 1.38", "C 3.21 2.76 1.00", "H 2.89 3.46 1.79", "H 2.86 3.20 0.06", "H 4.30 2.78 0.99", "C 3.15 -0.15 2.82", "H 4.25 -0.14 2.81", "H 2.84 -1.19 2.73", "H 2.86 0.18 3.82", "C -0.06 2.06 3.14", "C -0.30 0.94 2.14", "C -0.36 -0.43 2.80", "O 0.70 0.99 1.10", "H -0.86 2.09 3.89", "H -0.02 3.03 2.64", "H 0.88 1.90 3.67", "H -1.26 1.12 1.64", "H -0.49 -1.21 2.05", "H 0.55 -0.63 3.36", "H -1.20 -0.47 3.49"], "nearest_atoms_of_the_slab": ["H 0.00 0.00 0.00", "H -0.04 2.37 0.23", "O 3.08 -0.06 -0.16", "H 3.15 -1.03 -0.07", "O -0.64 -0.56 -0.51", "O -0.65 3.04 -0.15", "O 2.08 1.44 -2.02", "O 4.70 1.50 -1.58", "H -2.97 2.63 -0.20", "O 0.92 4.72 -1.54", "O 3.43 4.89 -2.28", "Si 3.39 0.58 -1.68", "Si 1.96 5.51 -2.50", "O 5.81 3.88 -2.10", "Si 4.98 5.26 -2.02", "Si -0.35 3.72 -1.58", "O 5.19 5.98 -0.57", "O -3.87 2.68 -0.54", "H 6.08 5.91 -0.20", "Si 5.73 2.33 -2.52"]}}, "orbital_levels_from_the_vacuum_eV": {"about": "A thin slab's edges differ from a thick crystal's, and may be those of either face. An empty level within 1.2 eV of the vacuum is left out.", "r²SCAN+rVV10": {"clean_slab_over_the_whole_zone": {"highest_filled": -8.31, "lowest_empty": -1.59}, "free_adsorbate": {"highest_filled": -6.43}, "with_the_adsorbate_on_the_mesh": {"highest_filled": -6.31, "lowest_empty": -1.45, "shares_of_those_on_the_adsorbate": [0.97, 0.07]}}, "HSE06": {"clean_slab_over_the_whole_zone": {"highest_filled": -9.17, "lowest_empty": -1.4}, "free_adsorbate": {"highest_filled": -7.13}, "with_the_adsorbate_on_the_mesh": {"highest_filled": -6.94, "lowest_empty": -1.26, "shares_of_those_on_the_adsorbate": [0.97, 0.14]}}}, "runs_below": "They are those on the slab with its adsorbate, and any that ran out of memory. The references' had like inputs, and are left out with their warnings. The first steps were stopped after six on purpose, which the DFT code can call a failure.", "run_times": ["run in the DFT code that needed more memory, 4 runs: 39 to 130 s each on 8 vCPUs (AMD EPYC).", "relaxations with a learned potential, and not DFT (132 atoms): 43 s on one shared H100.", "search for poses with the learned potential PET-MAD-S 1.6.0 and D3 (132 atoms): 2,543 s on 16 vCPUs (AMD EPYC).", "r²SCAN+rVV10 first steps from several poses in the DFT code, 3 runs (132 atoms): 185 to 489 s each on 8 vCPUs (AMD EPYC).", "r²SCAN+rVV10 relaxation, 4 runs (132 atoms): 131 to 780 s each on 8 vCPUs (AMD EPYC, Intel Xeon).", "r²SCAN+rVV10 single point, 3 runs (132 atoms): 85 to 154 s each on 16 vCPUs (AMD EPYC).", "rev-vdW-DF2 and RPBE single points (132 atoms): 65 s on 8 vCPUs (AMD EPYC).", "HSE06 single point (132 atoms): 14 s on one H100.", "ωB97M-V single point (132 atoms): 23 s on one H100."]}